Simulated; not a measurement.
{"series": "The cleavage of C11b crystals on (0 0 1)", "what_changes": "the crystal", "about": "These values are gathered from the members' own records, and the series may have further members that aren't given here. A pair of members is compared in the methods that have both. The methods disagree on it if two put it in opposite orders, each by more than any stated margin, and it's otherwise too close to tell if one is within that margin. Signs are counted likewise. A percentage is null where the mean size is within the margin. Agreement between methods doesn't show that they're right.", "quantities": [{"quantity": "the lowest relaxed work of separation, in J/m²", "methods_and_checks": ["The work of separation is the energy to part the crystal at a cut, per unit area, and so is the sum of the two new faces' energies. The rigid one moves the two sides apart with no atom relaxed, and the traction is its slope with the opening. r²SCAN relaxed a member in VASP 6.6.1 (a patched build), and any other functional is a single point on its structures, strained to its own lattice but for HSE06 and r²SCAN+rVV10. The main method missed its check against published measurements, most of them taken from abstracts or at second hand: Griffith's toughness was off by 64% (1.3 MPa√m) at the median of 12 measured planes of metallic crystals, and too low in 9, as plastic flow adds to the real one, and the order was right in 60% of the pairs whose measurements differ by over 30%. The plane of lowest toughness was one that is seen to cleave most readily in 36 of 47 crystals."], "members": [{"member": "MoSi2", "r2SCAN": 4.92, "PBEsol": 5.27, "RPBE": 4.34, "r2SCAN+rVV10": 5.47}, {"member": "WSi2", "r2SCAN": 5.36, "PBEsol": 5.64, "RPBE": 4.7, "r2SCAN+rVV10": 5.93}], "agreement": {"margin": 0.03, "all methods": {"on_each_member's_sign": {"agree": 2, "disagree": 0}, "on_each_pair's_order": {"agree": 1, "disagree": 0}}, "PBEsol against r2SCAN": {"on_each_member's_sign": {"agree": 2, "disagree": 0}, "on_each_pair's_order": {"agree": 1, "disagree": 0}, "mean_difference": 0.315, "mean_absolute_difference_as_percent_of_the_mean_size": 6.1, "mean_absolute_difference_in_changes_between_members_as_percent_of_their_mean_size": 15.9}, "RPBE against r2SCAN": {"on_each_member's_sign": {"agree": 2, "disagree": 0}, "on_each_pair's_order": {"agree": 1, "disagree": 0}, "mean_difference": -0.62, "mean_absolute_difference_as_percent_of_the_mean_size": 12.1, "mean_absolute_difference_in_changes_between_members_as_percent_of_their_mean_size": 18.2}, "r2SCAN+rVV10 against r2SCAN": {"on_each_member's_sign": {"agree": 2, "disagree": 0}, "on_each_pair's_order": {"agree": 1, "disagree": 0}, "mean_difference": 0.56, "mean_absolute_difference_as_percent_of_the_mean_size": 10.9, "mean_absolute_difference_in_changes_between_members_as_percent_of_their_mean_size": 4.5}}}, {"quantity": "the rigid work of separation, in J/m²", "methods_and_checks": ["The work of separation is the energy to part the crystal at a cut, per unit area, and so is the sum of the two new faces' energies. The rigid one moves the two sides apart with no atom relaxed, and the traction is its slope with the opening. r²SCAN relaxed a member in VASP 6.6.1 (a patched build), and any other functional is a single point on its structures, strained to its own lattice but for HSE06 and r²SCAN+rVV10. The main method missed its check against published measurements, most of them taken from abstracts or at second hand: Griffith's toughness was off by 64% (1.3 MPa√m) at the median of 12 measured planes of metallic crystals, and too low in 9, as plastic flow adds to the real one, and the order was right in 60% of the pairs whose measurements differ by over 30%. The plane of lowest toughness was one that is seen to cleave most readily in 36 of 47 crystals."], "members": [{"member": "MoSi2", "r2SCAN": 5.03, "PBEsol": 5.36, "RPBE": 4.42, "r2SCAN+rVV10": 5.58}, {"member": "WSi2", "r2SCAN": 5.44, "PBEsol": 5.7, "RPBE": 4.76, "r2SCAN+rVV10": 6.01}], "agreement": {"margin": 0.03, "all methods": {"on_each_member's_sign": {"agree": 2, "disagree": 0}, "on_each_pair's_order": {"agree": 1, "disagree": 0}}, "PBEsol against r2SCAN": {"on_each_member's_sign": {"agree": 2, "disagree": 0}, "on_each_pair's_order": {"agree": 1, "disagree": 0}, "mean_difference": 0.295, "mean_absolute_difference_as_percent_of_the_mean_size": 5.6, "mean_absolute_difference_in_changes_between_members_as_percent_of_their_mean_size": 17.1}, "RPBE against r2SCAN": {"on_each_member's_sign": {"agree": 2, "disagree": 0}, "on_each_pair's_order": {"agree": 1, "disagree": 0}, "mean_difference": -0.645, "mean_absolute_difference_as_percent_of_the_mean_size": 12.3, "mean_absolute_difference_in_changes_between_members_as_percent_of_their_mean_size": 17.1}, "r2SCAN+rVV10 against r2SCAN": {"on_each_member's_sign": {"agree": 2, "disagree": 0}, "on_each_pair's_order": {"agree": 1, "disagree": 0}, "mean_difference": 0.56, "mean_absolute_difference_as_percent_of_the_mean_size": 10.7, "mean_absolute_difference_in_changes_between_members_as_percent_of_their_mean_size": 4.9}}}, {"quantity": "the peak of the rigid traction, in GPa", "methods_and_checks": ["The work of separation is the energy to part the crystal at a cut, per unit area, and so is the sum of the two new faces' energies. The rigid one moves the two sides apart with no atom relaxed, and the traction is its slope with the opening. r²SCAN relaxed a member in VASP 6.6.1 (a patched build), and any other functional is a single point on its structures, strained to its own lattice but for HSE06 and r²SCAN+rVV10. The main method missed its check against published measurements, most of them taken from abstracts or at second hand: Griffith's toughness was off by 64% (1.3 MPa√m) at the median of 12 measured planes of metallic crystals, and too low in 9, as plastic flow adds to the real one, and the order was right in 60% of the pairs whose measurements differ by over 30%. The plane of lowest toughness was one that is seen to cleave most readily in 36 of 47 crystals."], "members": [{"member": "MoSi2", "r2SCAN": 35.5, "PBEsol": 36.1, "RPBE": 32.4, "r2SCAN+rVV10": 36.5}, {"member": "WSi2", "r2SCAN": 37.8, "PBEsol": 38.0, "RPBE": 34.3, "r2SCAN+rVV10": 38.8}], "agreement": {"margin": 0.3, "all methods": {"on_each_member's_sign": {"agree": 2, "disagree": 0}, "on_each_pair's_order": {"agree": 1, "disagree": 0}}, "PBEsol against r2SCAN": {"on_each_member's_sign": {"agree": 2, "disagree": 0}, "on_each_pair's_order": {"agree": 1, "disagree": 0}, "mean_difference": 0.4, "mean_absolute_difference_as_percent_of_the_mean_size": 1.1, "mean_absolute_difference_in_changes_between_members_as_percent_of_their_mean_size": 17.4}, "RPBE against r2SCAN": {"on_each_member's_sign": {"agree": 2, "disagree": 0}, "on_each_pair's_order": {"agree": 1, "disagree": 0}, "mean_difference": -3.3, "mean_absolute_difference_as_percent_of_the_mean_size": 9.0, "mean_absolute_difference_in_changes_between_members_as_percent_of_their_mean_size": 17.4}, "r2SCAN+rVV10 against r2SCAN": {"on_each_member's_sign": {"agree": 2, "disagree": 0}, "on_each_pair's_order": {"agree": 1, "disagree": 0}, "mean_difference": 1.0, "mean_absolute_difference_as_percent_of_the_mean_size": 2.7, "mean_absolute_difference_in_changes_between_members_as_percent_of_their_mean_size": 0.0}}}, {"quantity": "Griffith's toughness at its least, in MPa√m", "methods_and_checks": ["The work of separation is the energy to part the crystal at a cut, per unit area, and so is the sum of the two new faces' energies. The rigid one moves the two sides apart with no atom relaxed, and the traction is its slope with the opening. r²SCAN relaxed a member in VASP 6.6.1 (a patched build), and any other functional is a single point on its structures, strained to its own lattice but for HSE06 and r²SCAN+rVV10. The main method missed its check against published measurements, most of them taken from abstracts or at second hand: Griffith's toughness was off by 64% (1.3 MPa√m) at the median of 12 measured planes of metallic crystals, and too low in 9, as plastic flow adds to the real one, and the order was right in 60% of the pairs whose measurements differ by over 30%. The plane of lowest toughness was one that is seen to cleave most readily in 36 of 47 crystals."], "members": [{"member": "MoSi2", "r2SCAN": 1.57}, {"member": "WSi2", "r2SCAN": 1.7}]}]}